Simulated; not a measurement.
{"formula": "K3Cu2HgF9", "space_group": "P-3m1", "property": "band gap", "method": {"name": "HSE06, without phonons or spin–orbit coupling", "program": "dft", "known_error": "In our tests on 44 magnetic insulators of 3d metals, HSE06 missed the measured gap, mostly an edge of absorption, by 0.7 eV on average, and was usually too wide."}, "notes": ["The least direct gap is taken within one spin.", "HSE06's band edges were sought on its k-mesh, at points where the ground state's bands lie at or near their edges, and where its own levels pointed to a narrower gap. So a place that symmetry doesn't fix is usually taken from those bands, and is only rough.", "Excitations within a partly filled d shell can absorb light far below this gap.", "HSE06 with spin–orbit coupling isn't set up here for magnets.", "Spin–orbit coupling, which is left out, may change this gap.", "Coordinates of k are in the reciprocal axes of the conventional cell.", "The remaining notes are on the crystal's structure and ground state.", "Without a U, r²SCAN can turn an insulating oxide or halide with moments into a metal.", "r²SCAN can give a metal moments that are too large, or that the real one lacks, and can choose the wrong order."], "caution": "Some of these results are doubtful; see the notes after them.", "structure": {"cell": {"a": 5.841, "c": 7.366}, "sites": [["K", "1a", 0, 0, 0], ["K", "2d", "1/3", "2/3", 0.3184], ["Cu", "2d", "1/3", "2/3", 0.8507], ["Hg", "1b", 0, 0, 0.5], ["F", "3e", 0.5, 0, 0], ["F", "6i", 0.175, 0.825, 0.6917]], "relaxed_in": "r²SCAN", "starting_structure": "a calculated one from the Alexandria database"}, "values": {"band_gap_eV": 2.97, "gap_type": "indirect", "valence_top_at": "near k = (0.2, 0, 0)", "conduction_bottom_at": "near k = (0.4, 0, 0)", "least_direct_gap_eV": 3.02, "least_direct_gap_at": "near k = (0.4, 0, 0)", "band_gap_with_spin_orbit_eV": null, "sizes_of_the_largest_moments_within_atomic_spheres_μB": {"Cu": 0.85}}, "ground_state": {"method": "r²SCAN", "program": "dft", "energy_above_hull_meV_per_atom": 38, "band_gap_eV": 0.0, "band_gap_with_spin_orbit_eV": 0.0, "magnetic_order": "ferromagnetic", "kind_of_order_is_decided_in_this_method": false}, "notes_on_the_results": {"notes": ["At their nearest, the two edges' k-points lie 0.25 Å⁻¹ apart.", "Both edges belong to the minority spin.", "HSE06's state is the lower of two that were found with the d or f orbitals filled differently, by 76 meV per atom.", "The structure was relaxed as a metal's, since r²SCAN leaves it no gap.", "The remaining notes are on the crystal's structure and ground state.", "The magnetic order is undecided, since the lowest states are too close to rank with confidence.", "The Cu ions lie on a symmetry axis and, by a rough count from the net moment, may have their d level partly filled, and no run started from a Jahn–Teller distortion that alternates from ion to ion. So r²SCAN could have missed a gap that needs such a distortion, or an order of the orbitals or charges.", "The ground state's Fermi level lies about 0.8 eV below a gap of about 0.6 eV, with 2 holes between them for every 15 atoms."]}, "run_times": {"this_property": ["HSE06 single point with band energies (15 atoms, 100 k-points, bands at 9 k-points, spin-polarised): 5.9 min on 16 vCPUs (Intel Xeon).", "PBEsol+U single point (15 atoms, 18 k-points, spin-polarised): 16 s on 4 vCPUs (Intel Xeon).", "PBEsol+U search for the lowest filling of the orbitals (15 atoms, 18 k-points, spin-polarised, light settings): 4.3 min on 4 vCPUs (Intel Xeon).", "PBEsol+U single point, 5 runs (15 atoms, 18 k-points, spin-polarised): 15 to 22 s each on 4 vCPUs (Intel Xeon), summing to 1.7 min.", "HSE06 single point with band energies (15 atoms, 100 k-points, bands at 9 k-points, spin-polarised): 3.9 min on 16 vCPUs (Intel Xeon).", "Together these used 3.0 vCPU-hours."]}}